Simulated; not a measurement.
{"formula": "C14H13AgClN5O4", "space_group": "P2_1/m", "property": "refractive index and optical absorption", "method": {"name": "r²SCAN+rVV10 by independent particles, moved to HSE06's gap, without excitons, local fields, phonons or spin–orbit coupling", "program": "dft", "known_error": "In our tests on 54 crystals with direct gaps over 1.2 eV, it missed the refractive index measured below the gap by 3% on average, while Abbe numbers were about a quarter too high, and absorption near the edge was often only half the measured."}, "notes": ["Local fields would lower the index and the absorption most for light polarised perpendicular to its chains.", "The onsets share the error of HSE06's gap. In our tests on 80 compounds of Cu or Ag, HSE06 missed the measured gap by 0.35 eV on average, and was usually too narrow.", "Coordinates of k are in the reciprocal axes of the conventional cell.", "The remaining notes are on the crystal's structure and ground state.", "r²SCAN+rVV10 puts Cu's and Ag's filled d levels too high, so such a compound's gap is typically 0.6 to 1.1 eV too narrow, and can close."], "caution": "Some of these results are doubtful; see the notes after them.", "structure": {"cell": {"a": 6.054, "b": 15.457, "c": 8.422, "beta": 98.04}, "sites": [["Ag", "2a", 0, 0, 0], ["C", "2e", 0.1281, 0.25, 0.4596], ["C", "2e", 0.8871, 0.25, 0.4407], ["C", "4f", 0.1735, 0.545, 0.3867], ["C", "4f", 0.3579, 0.09, 0.8417], ["C", "4f", 0.364, 0.5301, 0.3031], ["C", "4f", 0.3664, 0.558, 0.8033], ["C", "4f", 0.4532, 0.0517, 0.28], ["C", "4f", 0.4636, 0.6019, 0.2418], ["O", "2e", 0.6951, 0.25, 0.0111], ["O", "2e", 0.968, 0.25, 0.8347], ["O", "4f", 0.0343, 0.1735, 0.0811], ["N", "2e", 0.6946, 0.25, 0.4288], ["N", "4f", 0.0888, 0.0152, 0.4643], ["N", "4f", 0.2739, 0.0114, 0.8647], ["H", "2e", 0.1841, 0.25, 0.342], ["H", "4f", 0.1056, 0.6105, 0.3825], ["H", "4f", 0.192, 0.1921, 0.5249], ["H", "4f", 0.2801, 0.1441, 0.8936], ["H", "4f", 0.2933, 0.6202, 0.8236], ["H", "4f", 0.3826, 0.1095, 0.3247], ["H", "4f", 0.3992, 0.6663, 0.257], ["Cl", "2e", 0.9315, 0.25, 1.0016]], "relaxed_in": "r²SCAN+rVV10", "starting_structure": "a measured one from the Crystallography Open Database"}, "values": {"refractive_index_at_long_wavelengths": 1.84, "electronic_permittivity": 3.37, "refractive_index_at_589_nm": 1.92, "refractive_index_at_589_nm_by_polarisation": {"at 39° from c": 1.61, "along b": 1.82, "at 31° from a": 2.27}, "birefringence_at_long_wavelengths": 0.53, "birefringence_at_589_nm": 0.663, "abbe_number": 11, "onset_of_direct_absorption_at_1_per_μm_eV": 2.96, "onset_above_band_gap_eV": 0.13, "onset_of_direct_absorption_at_10_per_μm_eV": 3.54, "direct_absorption_at_589_nm_per_μm": 0, "efficiency_of_an_ideal_solar_cell_0.5_μm_thick_by_direct_absorption_percent": 3.8}, "ground_state": {"method": "r²SCAN+rVV10", "program": "dft", "energy_above_hull_meV_per_atom": 510, "magnetic_order": "none"}, "notes_on_the_results": {"notes": ["Every transition is moved up by 1.12 eV, which makes the least direct gap 2.85 eV, as in HSE06. That is also its band gap, to within 0.02 eV.", "The transition across r²SCAN+rVV10's least direct gap, at the zone-boundary point k = (0.5, 0, 0), is weak: its Kane energy 2|p|²/m is 0.06 eV, as a mean over polarisations. That is summed over the 2 transitions within about 0.03 eV of the lowest. The first transition at that point whose mean Kane energy is 1 eV or more lies 1.09 eV higher.", "Some polarisation reaches 1 per μm at 2.88 eV, but from 3.30 to 3.48 eV none does, and only at 3.91 eV do they all. The first polarisation lies at 35° from a and the last at 40° from c, 23° apart. In between, the strongest absorption falls back to 0.00 per μm, at 3.43 eV.", "Up to 10 eV, the mean ε₂, smoothed by 0.1 eV, has 5 peaks, of which the lowest in energy and the most prominent are 5.4 at 3.9 eV, 2.4 at 6.3 eV, 2.1 at 7.0 eV and 1.6 at 7.9 eV.", "Sunlight (AM1.5G) offers 2.9 mA/cm² above the band gap of 2.83 eV, of which a film 500 nm thick on a mirror, with no reflection at its front, absorbs 1.7. With only the radiative loss of a perfect absorber with that gap, a film's efficiency would be 3.8%.", "A weaker band lies below the main absorption, and the onset at 1 per μm may be either's.", "The remaining notes are on the crystal's structure and ground state.", "Its volume ends 5% smaller than in the measured structure from which it began. The calculation leaves out thermal and zero-point expansion."]}, "run_times": {"this_property": ["HSE06 single point with band energies (76 atoms, 12 k-points, bands at 9 k-points): 51 s on 32 vCPUs (AMD EPYC).", "r²SCAN+rVV10 single point with independent-particle optics (76 atoms, 24 k-points, 12-point k-mesh for the optics, 330 bands, k·p interpolation between the k-points): 86 s on 16 vCPUs (AMD EPYC).", "r²SCAN+rVV10 single point with independent-particle optics (76 atoms, 24 k-points, 1 k-point for the optics, 99 empty bands): 31 s on 16 vCPUs (AMD EPYC).", "Together these used 58 vCPU-minutes."]}}